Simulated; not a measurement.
{"material": "amorphous Zn₇₈W₁₅In₇ oxide", "nominal_atomic_percent": {"In": 3.0, "O": 57.17, "W": 6.42, "Zn": 33.4}, "how_its_cells_were_made": "The learned potential PET-MAD-S 1.6 cooled 6 melts of about 101 atoms (starting temperature 2200 to 2300 K) at 49 to 51 K/ps, with its pressure corrected to DFT's, to 45% of their starting temperature, and then to 300 K in a few ps. VASP, in r²SCAN+rVV10 without spin, then relaxed each glass's atoms and volume at 0 K. Springs kept the hot anions from pairing. So fast a quench leaves more disorder than a real glass has, and the composition may really crystallise or unmix.", "cell": "Number 3 of 6. One cell's values scatter about the glass's.", "atoms_in_the_cell": {"In": 4, "O": 58, "W": 6, "Zn": 34}, "structure": {"method": "A learned potential's quench, last relaxed in r²SCAN+rVV10 by our DFT code.", "cubic_cell_side_angstrom": 10.767, "positions_angstrom": {"In": [[2.25, 9.18, 0.93], [5.65, 6.64, 7.57], [7.94, 10.35, 10.11], [8.84, 2.05, 4.37]], "O": [[1.39, 1.84, 0.49], [6.66, 1.18, 10.52], [6.67, 6.06, 5.76], [5.57, 4.76, 8.95], [0.36, 9.36, 4.67], [8.52, 0.14, 3.29], [3.03, 10.05, 4.46], [0.11, 6.66, 4.93], [4.63, 4.92, 3.76], [3.6, 0.24, 7.99], [9.16, 1.09, 8.98], [0.97, 0.8, 8.96], [7.9, 4.05, 0.4], [3.44, 10.61, 10.76], [8.29, 4.06, 8.2], [8.36, 8.39, 5.68], [4.02, 5.28, 7.0], [4.97, 8.51, 6.8], [3.59, 7.39, 4.13], [4.13, 2.31, 5.21], [10.45, 3.46, 9.97], [1.81, 4.27, 4.79], [5.12, 0.06, 2.61], [7.59, 6.71, 8.4], [7.92, 2.94, 2.68], [8.02, 5.5, 3.18], [0.6, 5.13, 7.27], [2.39, 1.57, 3.18], [6.28, 8.27, 3.72], [4.18, 8.44, 1.45], [9.26, 8.25, 2.84], [2.89, 3.04, 7.7], [7.11, 3.1, 5.19], [10.16, 9.1, 7.8], [9.42, 9.15, 0.17], [0.09, 6.39, 9.58], [4.83, 7.53, 9.49], [10.76, 1.36, 3.84], [9.27, 0.75, 6.04], [4.67, 5.96, 1.07], [10.4, 3.75, 2.48], [5.22, 2.88, 2.08], [1.37, 0.65, 5.97], [6.42, 9.2, 0.44], [3.91, 3.04, 10.12], [9.78, 5.94, 1.15], [7.19, 9.71, 8.25], [2.05, 8.09, 7.14], [6.48, 0.06, 5.36], [9.58, 1.1, 0.78], [2.7, 5.42, 9.48], [1.59, 7.32, 1.84], [9.66, 3.98, 5.32], [0.98, 10.07, 2.36], [6.26, 1.51, 7.76], [7.1, 6.73, 0.45], [2.24, 4.64, 1.6], [1.7, 8.53, 9.82]], "W": [[8.9, 4.54, 1.92], [10.65, 1.73, 10.23], [0.36, 4.97, 5.53], [5.41, 7.51, 0.39], [1.41, 0.26, 4.11], [3.79, 4.25, 8.69]], "Zn": [[1.74, 6.8, 8.54], [6.86, 2.36, 1.17], [8.08, 7.26, 4.09], [9.78, 10.23, 1.95], [6.24, 3.85, 3.57], [10.53, 8.35, 9.59], [4.32, 1.65, 3.33], [7.65, 4.52, 6.41], [0.39, 7.96, 3.19], [5.36, 10.32, 7.94], [6.43, 8.91, 5.63], [3.1, 6.15, 2.66], [5.38, 6.56, 4.37], [7.37, 5.29, 9.7], [3.76, 4.25, 5.35], [6.76, 10.35, 3.39], [9.93, 4.92, 8.76], [9.22, 9.88, 4.81], [0.33, 8.33, 6.29], [1.0, 5.86, 0.57], [3.02, 1.44, 6.57], [2.93, 1.36, 9.77], [8.41, 8.21, 7.64], [5.2, 0.02, 0.65], [7.53, 2.4, 8.91], [8.65, 7.62, 1.13], [4.07, 4.05, 1.11], [10.61, 0.37, 7.38], [3.29, 8.43, 5.73], [1.43, 2.96, 2.17], [5.82, 1.85, 5.93], [2.47, 9.61, 8.49], [7.72, 0.39, 7.01], [4.36, 9.08, 3.3]]}}, "density": {"method": "The volume that VASP's r²SCAN+rVV10 gave after the learned potential's quench.", "known_error": "It was 4% from the measured density (root mean square) in 45 oxide glasses and dense films.", "g_per_cm3": 6.27}, "thermal_conductivity": {"method": "Calculated by the harmonic theory of Allen and Feldman, in r²SCAN+rVV10 without spin, by our plane-wave PAW DFT code. That relaxed the cell's atoms again at its volume, to 0.003 eV/Å, and found its force constants by perturbation theory, at 500 eV and Γ. They were interpolated to 4×4×4 wavevectors, with the long-ranged forces of the Born charges. A mode's diffusivity sums its couplings to the others by the heat flux, and we gave that sum's delta function a Gaussian's standard deviation of 0.9 meV, which is four spacings of the lower half of the modes. The modes have Bose–Einstein statistics, and the structure is frozen at every temperature. Anharmonicity, the long free paths of sound waves, any electrons' heat and a film's interfaces are left out.", "known_error": "It usually reads low, and it failed its check on films. For about 55 bulk oxide glasses at room temperature, it gave a median 0.8 of the measured value, and 0.65 to 1.1 for eight in ten. About a quarter of those were measured as diffusivities, which we multiplied by our own heat capacities. For 19 oxide and nitride films the median was 0.8 too, but that range was 0.5 to 1.6, and it predicted the changes between one laboratory's films no better than assuming none. In–Zn and In–Ga–Zn oxides read 0.45 to 0.75, and no oxide of Hf or Zr could be checked. Other temperatures are nearly unchecked, and the cold values can be much lower still, as Si₃N₄'s was at 100 K.", "at_300_k_w_per_m_k": 0.75, "along_x_y_and_z_at_300_k_w_per_m_k": [0.733, 0.758, 0.759], "by_temperature_w_per_m_k": {"100 K": 0.457, "150 K": 0.58, "200 K": 0.659, "250 K": 0.713, "300 K": 0.75, "400 K": 0.794, "500 K": 0.818, "600 K": 0.832}}, "dielectric_response": {"method": "Perturbation theory in r²SCAN+rVV10 by our DFT code, on a shifted 2×2×2 mesh, with the ions' part from the harmonic modes at Γ. One soft mode can dominate that part in a cell.", "known_error": "These weren't themselves checked against measurements. In 356 oxide cells both constants were a median 2% above those of a method in VASP, whose static constant erred by about 25% against measured oxides. That one was 1.6 to 1.8 times too high for five of nine films with much La or Zr, and only 0.4 to 0.6 of the four highest measured constants, those of Nb₂O₅, SrTa₂O₆, LaLuO₃ and a bismuth borate.", "electronic_dielectric_constant": 4.29, "static_dielectric_constant": 15.9, "mean_born_charges_e": {"In": 3.4, "O": -2.09, "W": 5.47, "Zn": 2.2}}, "run_times": ["r²SCAN+rVV10 relaxation, perturbation theory with a field and Allen–Feldman sums in our DFT code (102 atoms): 673 s on 16 vCPUs (AMD EPYC)."]}